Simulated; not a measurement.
{"formula": "Ag2SnGeS4", "space_group": "Ama2", "property": "band gap", "method": {"name": "HSE06, without phonons or spin–orbit coupling, but for the values that name the coupling", "program": "dft", "known_error": "In our tests on 80 compounds of Cu or Ag, HSE06 missed the measured gap by 0.35 eV on average, and was usually too narrow."}, "notes": ["HSE06's band edges were sought on its k-mesh, at points where the ground state's bands lie at or near their edges, and where its own levels pointed to a narrower gap. So a place that symmetry doesn't fix is usually taken from those bands, and is only rough.", "The change that spin–orbit coupling makes to the gap is from HSE06 made self-consistent with it.", "Coordinates of k are in the reciprocal axes of the conventional cell."], "structure": {"cell": {"a": 10.062, "b": 10.316, "c": 7.076}, "sites": [["Ag", "8c", 0.0923, 0.1215, 0], ["Sn", "4a", 0, 0, 0.4885], ["Ge", "4b", 0.25, 0.3051, 0.4172], ["S", "4b", 0.25, 0.1204, 0.5774], ["S", "4b", 0.25, 0.4626, 0.6288], ["S", "8c", 0.0644, 0.312, 0.2408]], "relaxed_in": "r²SCAN", "starting_structure": "a calculated one from the Open Quantum Materials Database"}, "values": {"band_gap_eV": 2.35, "gap_type": "direct", "valence_top_at": "near k = (0, 0, 0.67)", "conduction_bottom_at": "near k = (0, 0, 0.67)", "least_direct_gap_eV": 2.35, "band_gap_with_spin_orbit_eV": 2.33, "least_direct_gap_with_spin_orbit_eV": 2.33}, "ground_state": {"method": "r²SCAN", "program": "dft", "energy_above_hull_meV_per_atom": 15, "band_gap_eV": 1.86, "band_gap_with_spin_orbit_eV": 1.83, "magnetic_order": "none"}, "run_times": {"this_property": ["HSE06 single point with band energies, 2 runs (16 atoms): 24 s (16 k-points, bands at 2 k-points) and 55 s (32 k-points, bands at 7 k-points) on 16 vCPUs.", "HSE06+SOC single point with band energies (16 atoms, 16 k-points, bands at 2 k-points): 1.9 min on 32 vCPUs (AMD EPYC).", "Together these used 81 vCPU-minutes."]}}